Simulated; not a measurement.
{"formula": "C12H10CoN4O6V2", "space_group": "P-1", "property": "Bader charges", "method": {"name": "r²SCAN+rVV10, with Bader's analysis of the density", "program": "our DFT code", "known_error": "In our tests on over 100 crystals, our DFT code's and VASP's mean charges of an element differed by 0.01 e in the median, and by about 0.3 e at most, in perchlorates, where our DFT code's match a calculation with all the electrons."}, "notes": ["Sites are numbered by element in the order of the structure's list, and are given only where an element's atoms differ by 0.05 e or more.", "A Bader charge is not an oxidation state: in a salt it's usually smaller, and in an alloy it also counts how the atoms share the space.", "Our own script averages the atoms' charges, and gives any maximum of the density on a bond between two like atoms of a non-metal or metalloid to those atoms.", "The remaining notes are on the crystal's structure and ground state.", "Without a U, the gap in r²SCAN+rVV10 of a compound with moments on an open d shell can be several times too narrow.", "r²SCAN+rVV10 can choose the wrong magnetic order, or give one to a crystal that really has none."], "caution": "The crystal's structure or ground state is in some doubt; see the notes after the results.", "structure": {"cell": {"a": 7.789, "b": 8.604, "c": 11.494, "alpha": 105.84, "beta": 95.76, "gamma": 101.51}, "sites": [["Co", "2i", 0.117, 0.3316, 0.4095], ["V", "2i", 0.2625, 0.7612, 0.472], ["V", "2i", 0.3471, 0.0278, 0.3123], ["C", "2i", 0.0472, 0.5475, 0.7964], ["C", "2i", 0.1517, 0.3419, 0.9486], ["C", "2i", 0.1854, 0.7951, 0.804], ["C", "2i", 0.2115, 0.2575, 0.0256], ["C", "2i", 0.2235, 0.5123, 0.9764], ["C", "2i", 0.2338, 0.2102, 0.6186], ["C", "2i", 0.2662, 0.7616, 0.9016], ["C", "2i", 0.3424, 0.3386, 0.1275], ["C", "2i", 0.3474, 0.597, 0.0818], ["C", "2i", 0.3525, 0.2441, 0.7224], ["C", "2i", 0.3947, 0.4586, 0.6496], ["C", "2i", 0.409, 0.5092, 0.1556], ["O", "2i", 0.0943, 0.7959, 0.5446], ["O", "2i", 0.2017, 0.147, 0.3152], ["O", "2i", 0.246, 0.5578, 0.4248], ["O", "2i", 0.2545, 0.8361, 0.3418], ["O", "2i", 0.4112, 0.9907, 0.1797], ["O", "2i", 0.4658, 0.8583, 0.5717], ["N", "2i", 0.0494, 0.6613, 0.7392], ["N", "2i", 0.1778, 0.6025, 0.8962], ["N", "2i", 0.2615, 0.3448, 0.5738], ["N", "2i", 0.4545, 0.4032, 0.7426], ["H", "2i", 0.0459, 0.5719, 0.2295], ["H", "2i", 0.0542, 0.2746, 0.8672], ["H", "2i", 0.1584, 0.1247, 0.0047], ["H", "2i", 0.1304, 0.0997, 0.5741], ["H", "2i", 0.2166, 0.9044, 0.7746], ["H", "2i", 0.3753, 0.8359, 0.9725], ["H", "2i", 0.3725, 0.1716, 0.783], ["H", "2i", 0.3908, 0.267, 0.1817], ["H", "2i", 0.3941, 0.7304, 0.1062], ["H", "2i", 0.4521, 0.5776, 0.6389]], "relaxed_in": "r²SCAN+rVV10", "starting_structure": "a measured one from the Crystallography Open Database"}, "values": {"mean_charges_e": {"Co": 1.44, "V": 2.25, "C": 0.36, "O": -1.02, "N": -1.34, "H": 0.12}, "charges_of_unlike_sites_e": {"C1": 1.06, "C2": -0.01, "C3": 0.45, "C4": -0.01, "C5": 0.34, "C6": 0.43, "C7": 0.34, "C8": 0.01, "C9": 0.01, "C10": 0.33, "C11": 1.07, "C12": 0.34, "O1": -1.0, "O2": -1.02, "O3": -1.01, "O4": -1.12, "O5": -0.91, "O6": -1.1, "N1": -1.31, "N2": -1.37, "N3": -1.31, "N4": -1.36, "H1": 0.15, "H2": 0.07, "H3": 0.07, "H4": 0.13, "H5": 0.11, "H6": 0.15, "H7": 0.13, "H8": 0.1, "H9": 0.12, "H10": 0.14}, "mean_basin_volumes_Å3": {"Co": 10.4, "V": 7.7, "C": 9.9, "O": 17.1, "N": 11.9, "H": 5.8}}, "ground_state": {"method": "r²SCAN+rVV10", "program": "our DFT code", "energy_above_hull_meV_per_atom": 183, "magnetic_order": "antiferromagnetic"}, "notes_on_the_results": {"notes": ["The remaining notes are on the crystal's structure and ground state.", "Its volume ends 5% smaller than in the measured structure from which it began."]}, "run_times": {"this_property": ["Our DFT code, r²SCAN+rVV10 single point with Bader charges (70 atoms, 60 k-points, spin-polarised): 4.8 min on 16 vCPUs (Intel Xeon)."]}}